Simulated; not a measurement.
{"formula": "Fe3CoAs4", "space_group": "Pm", "property": "altermagnetism and spin splitting", "method": {"name": "r²SCAN", "program": "dft", "known_error": "Its classing of a given order agreed with a second analysis for all 137 antiferromagnets in our tests, so it is as sure as the calculated order and structure."}, "notes": ["In the calculated order, spins are opposed in all of the Fe1–Fe2 pairs at 2.78 Å and in none of the Fe1–Fe3 pairs at 2.98 Å. An element's sites are numbered as they come in the structure. The real crystal's pattern can be another.", "The remaining notes are on the crystal's structure and ground state.", "r²SCAN puts the magnetic metals Cr, Fe and Co too low in energy beside many of their compounds, so one that has been made can seem unstable, most of all where that element is among its competing phases.", "r²SCAN can give a metal moments that are too large, or that the real one lacks, and can choose the wrong order."], "caution": "The crystal's structure or ground state is in some doubt; see the notes after the results.", "structure": {"cell": {"a": 5.445, "b": 3.389, "c": 6.018, "beta": 90.31}, "sites": [["Fe", "1a", 0, 0, 0], ["Fe", "1a", 0.4984, 0, 0.9036], ["Fe", "1b", 0.0077, 0.5, 0.4068], ["Co", "1b", 0.5054, 0.5, 0.4897], ["As", "1a", 0.3012, 0, 0.2844], ["As", "1a", 0.7902, 0, 0.6192], ["As", "1b", 0.2103, 0.5, 0.773], ["As", "1b", 0.7071, 0.5, 0.1267]], "relaxed_in": "r²SCAN", "starting_structure": "a guess, made by putting other elements into another crystal's structure, and relaxing or resizing it with learned potentials"}, "values": {"is_altermagnet": false, "largest_spin_moment_within_a_sphere_μB": 2.24}, "ground_state": {"method": "r²SCAN", "program": "dft", "energy_above_hull_meV_per_atom": 61, "magnetic_order": "antiferromagnetic", "kind_of_order_is_decided_in_this_method": false}, "notes_on_the_results": {"notes": ["It isn't an altermagnet, since a translation takes one spin's atoms to the other's, which makes the two spins' bands the same at every k-point. None of the orders that were searched is one.", "The remaining notes are on the crystal's structure and ground state.", "The magnetic order is undecided, since the lowest states are too close to rank with confidence."]}}